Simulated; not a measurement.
{"material": "amorphous Al₀.₅Sn₀.₅O₁.₀₇N₀.₄₆ on GaN", "family": "amorphous insulators on GaN and silicon carbide", "design": {"channel": "GaN", "host": "Al", "guest": "Sn", "share": 0.5, "nitrogen": 0.3}, "what": "one periodic stack of amorphous Al₀.₅Sn₀.₅O₁.₀₇N₀.₄₆ and GaN(0001), with two interfaces", "formula": "Al25Ga120Sn25H18N145O59", "method": "Quenched from the melt with the learned potential PET-MAD, and partly relaxed in r²SCAN with the channel's inner planes held. The barriers use this stack's line-up, HSE06 edges for the channel, and dielectric-dependent PBE0 edges for the vibrating glass. The channel is two mirrored halves, whose backs are capped with hydrogen and face each other across a gap.", "check_against_measurements": {"summary": "Barriers for holes were compared with 18 photoemission values from three groups, mostly of simple oxides on GaN. A change of insulator within one group's values was 0.63 eV off, against 1.03 eV for predicting no change, but among the metal oxides alone it was hardly better than predicting no change. Barriers for electrons failed the same check (1.6 eV off, no better than no change), and oxynitrides, the interface's own dipole and the other properties are unchecked.", "properties": {"barrier for holes": {"bar": "missed, with an error in a change of 0.63 eV, where 0.5 was allowed and predicting no change gives 1.03", "least_change_taken_as_resolved": "0.65 eV"}}, "failed": {"barrier for electrons": "an error in a change of 1.63 eV, against a bar of 0.50 and 1.60 for predicting no change"}}, "caveats": ["By our own rule, a cell is partly crystallised if its cations' strongest Bragg peak is over half a perfect crystal's. Glassy ones have 0.15 to 0.4 of it, and some lie between.", "The hybrid's gaps of these glasses can miss those of real films by about 2 eV either way. Silica's is 9.9 eV against a measured 8.9 (Afanas'ev and Stesmans, 2000), and MgO's barriers on GaN are 2.3 eV for holes and 0.1 for electrons, against a measured 1.2 and 2.8 (Supardan and colleagues, 2019)."], "caution": "Some of these results are doubtful; see the notes after them.", "against_photoemission": "This very pair wasn't compared. In the check's Al₂O₃ on GaN, the insulator's conduction edge over the channel's valence edge is 0.13 eV above the median of 3 series of measurements (whose values span 0.8 eV), and the barrier for holes is within 0.1 eV of the median of 2 series of measurements (whose values span 0.8 eV). In the check's Al₀.₆₄Ti₀.₃₆O₁.₆₈ on GaN, the insulator's conduction edge over the channel's valence edge is 1.55 eV above one group's measured value, and the barrier for holes is 0.66 eV above one group's measured value. Nitrogen moves the valence edge, and this design may miss by another amount.", "quench_ps": 14.1, "partly_crystallised": false, "strongest_bragg_peak_of_the_cations": 0.21, "barriers_ev": {"electrons": -0.16, "holes": -0.345}, "r2scan_gap_at_one_k_point_ev": 1.04, "largest_force_left_ev_angstrom": 0.07, "structure_from_learned_potential": {"lattice_angstrom": [[9.567, 5.524, 0.0], [-9.567, 5.524, 0.0], [0.0, 0.0, 47.86]], "sites_fractional": [["Ga", 0.9946, 0.5015, 0.5872], ["Ga", 0.1627, 0.8322, 0.5851], ["Ga", 0.9983, 0.0033, 0.5831], ["Ga", 0.1615, 0.3333, 0.5848], ["Ga", 0.3342, 0.6657, 0.5881], ["Ga", 0.3313, 0.162, 0.5851], ["Ga", 0.4978, 0.4987, 0.5865], ["Ga", 0.6624, 0.8343, 0.5872], ["Ga", 0.493, 0.9944, 0.5872], ["Ga", 0.6706, 0.3341, 0.5844], ["Ga", 0.8276, 0.674, 0.5878], ["Ga", 0.8298, 0.1622, 0.5878], ["N", 0.166, 0.6639, 0.5743], ["N", 0.3301, 0.9963, 0.5723], ["N", 0.1701, 0.1706, 0.5723], ["N", 0.3319, 0.4993, 0.5735], ["N", 0.4938, 0.831, 0.5729], ["N", 0.4999, 0.3322, 0.5736], ["N", 0.6591, 0.6646, 0.5727], ["N", 0.8286, 0.0007, 0.5714], ["N", 0.6615, 0.1612, 0.5738], ["N", 0.8319, 0.5057, 0.5727], ["N", 0.9999, 0.8358, 0.5717], ["N", 0.9941, 0.3345, 0.573], ["Ga", 0.1669, 0.6657, 0.5327], ["Ga", 0.3333, 0.9991, 0.5317], ["Ga", 0.1673, 0.1672, 0.5315], ["Ga", 0.3338, 0.5006, 0.5323], ["Ga", 0.4996, 0.8329, 0.5324], ["Ga", 0.5002, 0.3338, 0.5321], ["Ga", 0.6663, 0.6668, 0.5324], ["Ga", 0.8318, 0.0002, 0.5316], ["Ga", 0.6662, 0.1649, 0.5325], ["Ga", 0.8339, 0.5019, 0.5322], ["Ga", 0.9997, 0.833, 0.5316], ["Ga", 0.9983, 0.3333, 0.5323], ["N", 0.0, 0.5, 0.5186], ["N", 0.1667, 0.8333, 0.5186], ["N", 0.0, 0.0, 0.5186], ["N", 0.1667, 0.3333, 0.5186], ["N", 0.3333, 0.6667, 0.5186], ["N", 0.3333, 0.1667, 0.5186], ["N", 0.5, 0.5, 0.5186], ["N", 0.6667, 0.8333, 0.5186], ["N", 0.5, 0.0, 0.5186], ["N", 0.6667, 0.3333, 0.5186], ["N", 0.8333, 0.6667, 0.5186], ["N", 0.8333, 0.1667, 0.5186], ["Ga", 0.0, 0.5, 0.4777], ["Ga", 0.1667, 0.8333, 0.4777], ["Ga", 0.0, 0.0, 0.4777], ["Ga", 0.1667, 0.3333, 0.4777], ["Ga", 0.3333, 0.6667, 0.4777], ["Ga", 0.3333, 0.1667, 0.4777], ["Ga", 0.5, 0.5, 0.4777], ["Ga", 0.6667, 0.8333, 0.4777], ["Ga", 0.5, 0.0, 0.4777], ["Ga", 0.6667, 0.3333, 0.4777], ["Ga", 0.8333, 0.6667, 0.4777], ["Ga", 0.8333, 0.1667, 0.4777], ["N", 0.1667, 0.6667, 0.4643], ["N", 0.3333, 1.0, 0.4643], ["N", 0.1667, 0.1667, 0.4643], ["N", 0.3333, 0.5, 0.4643], ["N", 0.5, 0.8333, 0.4643], ["N", 0.5, 0.3333, 0.4643], ["N", 0.6667, 0.6667, 0.4643], ["N", 0.8333, 1.0, 0.4643], ["N", 0.6667, 0.1667, 0.4643], ["N", 0.8333, 0.5, 0.4643], ["N", 0.0, 0.8333, 0.4643], ["N", 1.0, 0.3333, 0.4643], ["Ga", 0.1667, 0.6667, 0.4234], ["Ga", 0.3333, 1.0, 0.4234], ["Ga", 0.1667, 0.1667, 0.4234], ["Ga", 0.3333, 0.5, 0.4234], ["Ga", 0.5, 0.8333, 0.4234], ["Ga", 0.5, 0.3333, 0.4234], ["Ga", 0.6667, 0.6667, 0.4234], ["Ga", 0.8333, 1.0, 0.4234], ["Ga", 0.6667, 0.1667, 0.4234], ["Ga", 0.8333, 0.5, 0.4234], ["Ga", 0.0, 0.8333, 0.4234], ["Ga", 1.0, 0.3333, 0.4234], ["N", 0.0, 0.5, 0.4101], ["N", 0.1667, 0.8333, 0.4101], ["N", 0.0, 0.0, 0.4101], ["N", 0.1667, 0.3333, 0.4101], ["N", 0.3333, 0.6667, 0.4101], ["N", 0.3333, 0.1667, 0.4101], ["N", 0.5, 0.5, 0.4101], ["N", 0.6667, 0.8333, 0.4101], ["N", 0.5, 0.0, 0.4101], ["N", 0.6667, 0.3333, 0.4101], ["N", 0.8333, 0.6667, 0.4101], ["N", 0.8333, 0.1667, 0.4101], ["Ga", 0.0, 0.5, 0.3692], ["Ga", 0.1667, 0.8333, 0.3692], ["Ga", 0.0, 0.0, 0.3692], ["Ga", 0.1667, 0.3333, 0.3692], ["Ga", 0.3333, 0.6667, 0.3692], ["Ga", 0.3333, 0.1667, 0.3692], ["Ga", 0.5, 0.5, 0.3692], ["Ga", 0.6667, 0.8333, 0.3692], ["Ga", 0.5, 0.0, 0.3692], ["Ga", 0.6667, 0.3333, 0.3692], ["Ga", 0.8333, 0.6667, 0.3692], ["Ga", 0.8333, 0.1667, 0.3692], ["N", 0.1667, 0.6667, 0.3558], ["N", 0.3333, 1.0, 0.3558], ["N", 0.1667, 0.1667, 0.3558], ["N", 0.3333, 0.5, 0.3558], ["N", 0.5, 0.8333, 0.3558], ["N", 0.5, 0.3333, 0.3558], ["N", 0.6667, 0.6667, 0.3558], ["N", 0.8333, 1.0, 0.3558], ["N", 0.6667, 0.1667, 0.3558], ["N", 0.8333, 0.5, 0.3558], ["N", 0.0, 0.8333, 0.3558], ["N", 1.0, 0.3333, 0.3558], ["H", 0.3333, 1.0, 0.3345], ["H", 0.1667, 0.1667, 0.3345], ["H", 0.3333, 0.5, 0.3345], ["H", 0.5, 0.8333, 0.3345], ["H", 0.6667, 0.6667, 0.3345], ["H", 0.6667, 0.1667, 0.3345], ["H", 0.8333, 0.5, 0.3345], ["H", 0.0, 0.8333, 0.3345], ["H", 1.0, 0.3333, 0.3345], ["Ga", 0.0049, 0.5011, 0.0039], ["Ga", 0.1695, 0.8319, 0.9999], ["Ga", 0.0021, 0.9965, 0.996], ["Ga", 0.17, 0.3339, 0.0023], ["Ga", 0.3423, 0.6675, 0.0035], ["Ga", 0.3345, 0.1659, 0.9955], ["Ga", 0.5023, 0.5, 0.9988], ["Ga", 0.6738, 0.8412, 0.9974], ["Ga", 0.5026, 0.0018, 0.0008], ["Ga", 0.6658, 0.3332, 0.9967], ["Ga", 0.8353, 0.6639, 0.0003], ["Ga", 0.8347, 0.1697, 0.004], ["N", 0.1735, 0.6698, 0.015], ["N", 0.3342, 0.0013, 0.0127], ["N", 0.168, 0.1624, 0.0119], ["N", 0.3387, 0.499, 0.0147], ["N", 0.508, 0.8382, 0.0137], ["N", 0.4998, 0.3318, 0.0119], ["N", 0.6694, 0.6699, 0.0117], ["N", 0.8407, 0.0025, 0.0129], ["N", 0.6651, 0.1691, 0.0142], ["N", 0.8321, 0.496, 0.0133], ["N", 0.0017, 0.8323, 0.0129], ["N", 0.0039, 0.3343, 0.016], ["Ga", 0.1678, 0.6681, 0.0551], ["Ga", 0.3334, 0.001, 0.0535], ["Ga", 0.1669, 0.1645, 0.0531], ["Ga", 0.3344, 0.4993, 0.0549], ["Ga", 0.5024, 0.8352, 0.0543], ["Ga", 0.4995, 0.3323, 0.0529], ["Ga", 0.6666, 0.6673, 0.0533], ["Ga", 0.8349, 0.9993, 0.0537], ["Ga", 0.6657, 0.1677, 0.0544], ["Ga", 0.8317, 0.4986, 0.0541], ["Ga", 0.0004, 0.8339, 0.0536], ["Ga", 0.0008, 0.3333, 0.0557], ["N", 0.0, 0.5, 0.0676], ["N", 0.1667, 0.8333, 0.0676], ["N", 0.0, 0.0, 0.0676], ["N", 0.1667, 0.3333, 0.0676], ["N", 0.3333, 0.6667, 0.0676], ["N", 0.3333, 0.1667, 0.0676], ["N", 0.5, 0.5, 0.0676], ["N", 0.6667, 0.8333, 0.0676], ["N", 0.5, 0.0, 0.0676], ["N", 0.6667, 0.3333, 0.0676], ["N", 0.8333, 0.6667, 0.0676], ["N", 0.8333, 0.1667, 0.0676], ["Ga", 0.0, 0.5, 0.1085], ["Ga", 0.1667, 0.8333, 0.1085], ["Ga", 0.0, 0.0, 0.1085], ["Ga", 0.1667, 0.3333, 0.1085], ["Ga", 0.3333, 0.6667, 0.1085], ["Ga", 0.3333, 0.1667, 0.1085], ["Ga", 0.5, 0.5, 0.1085], ["Ga", 0.6667, 0.8333, 0.1085], ["Ga", 0.5, 0.0, 0.1085], ["Ga", 0.6667, 0.3333, 0.1085], ["Ga", 0.8333, 0.6667, 0.1085], ["Ga", 0.8333, 0.1667, 0.1085], ["N", 0.1667, 0.6667, 0.1219], ["N", 0.3333, 1.0, 0.1219], ["N", 0.1667, 0.1667, 0.1219], ["N", 0.3333, 0.5, 0.1219], ["N", 0.5, 0.8333, 0.1219], ["N", 0.5, 0.3333, 0.1219], ["N", 0.6667, 0.6667, 0.1219], ["N", 0.8333, 1.0, 0.1219], ["N", 0.6667, 0.1667, 0.1219], ["N", 0.8333, 0.5, 0.1219], ["N", 0.0, 0.8333, 0.1219], ["N", 1.0, 0.3333, 0.1219], ["Ga", 0.1667, 0.6667, 0.1628], ["Ga", 0.3333, 1.0, 0.1628], ["Ga", 0.1667, 0.1667, 0.1628], ["Ga", 0.3333, 0.5, 0.1628], ["Ga", 0.5, 0.8333, 0.1628], ["Ga", 0.5, 0.3333, 0.1628], ["Ga", 0.6667, 0.6667, 0.1628], ["Ga", 0.8333, 1.0, 0.1628], ["Ga", 0.6667, 0.1667, 0.1628], ["Ga", 0.8333, 0.5, 0.1628], ["Ga", 0.0, 0.8333, 0.1628], ["Ga", 1.0, 0.3333, 0.1628], ["N", 0.0, 0.5, 0.1762], ["N", 0.1667, 0.8333, 0.1762], ["N", 0.0, 0.0, 0.1762], ["N", 0.1667, 0.3333, 0.1762], ["N", 0.3333, 0.6667, 0.1762], ["N", 0.3333, 0.1667, 0.1762], ["N", 0.5, 0.5, 0.1762], ["N", 0.6667, 0.8333, 0.1762], ["N", 0.5, 0.0, 0.1762], ["N", 0.6667, 0.3333, 0.1762], ["N", 0.8333, 0.6667, 0.1762], ["N", 0.8333, 0.1667, 0.1762], ["Ga", 0.0, 0.5, 0.2171], ["Ga", 0.1667, 0.8333, 0.2171], ["Ga", 0.0, 0.0, 0.2171], ["Ga", 0.1667, 0.3333, 0.2171], ["Ga", 0.3333, 0.6667, 0.2171], ["Ga", 0.3333, 0.1667, 0.2171], ["Ga", 0.5, 0.5, 0.2171], ["Ga", 0.6667, 0.8333, 0.2171], ["Ga", 0.5, 0.0, 0.2171], ["Ga", 0.6667, 0.3333, 0.2171], ["Ga", 0.8333, 0.6667, 0.2171], ["Ga", 0.8333, 0.1667, 0.2171], ["N", 0.1667, 0.6667, 0.2304], ["N", 0.3333, 1.0, 0.2304], ["N", 0.1667, 0.1667, 0.2304], ["N", 0.3333, 0.5, 0.2304], ["N", 0.5, 0.8333, 0.2304], ["N", 0.5, 0.3333, 0.2304], ["N", 0.6667, 0.6667, 0.2304], ["N", 0.8333, 1.0, 0.2304], ["N", 0.6667, 0.1667, 0.2304], ["N", 0.8333, 0.5, 0.2304], ["N", 0.0, 0.8333, 0.2304], ["N", 1.0, 0.3333, 0.2304], ["H", 0.3333, 1.0, 0.2517], ["H", 0.1667, 0.1667, 0.2517], ["H", 0.3333, 0.5, 0.2517], ["H", 0.5, 0.8333, 0.2517], ["H", 0.6667, 0.6667, 0.2517], ["H", 0.6667, 0.1667, 0.2517], ["H", 0.8333, 0.5, 0.2517], ["H", 0.0, 0.8333, 0.2517], ["H", 1.0, 0.3333, 0.2517], ["O", 0.7705, 0.3646, 0.6765], ["Al", 0.2345, 0.9589, 0.8251], ["Sn", 0.5151, 0.3105, 0.6427], ["O", 0.5079, 0.9599, 0.7977], ["N", 0.4846, 0.7033, 0.9018], ["O", 0.5817, 0.44, 0.7174], ["O", 0.1255, 0.413, 0.7178], ["O", 0.9548, 0.6927, 0.9132], ["O", 0.3235, 0.7137, 0.7277], ["O", 0.5077, 0.0312, 0.9617], ["O", 0.256, 0.1062, 0.8076], ["N", 0.8193, 0.9315, 0.8937], ["O", 0.1322, 0.6494, 0.8711], ["O", 0.9731, 0.4894, 0.7723], ["O", 0.9817, 0.5682, 0.7178], ["N", 0.8847, 0.1643, 0.7181], ["Sn", 0.9662, 0.3319, 0.7908], ["N", 0.1168, 0.9014, 0.8568], ["O", 0.3384, 0.3621, 0.9202], ["Al", 0.9815, 0.6856, 0.6375], ["Sn", 0.6492, 0.7708, 0.8741], ["N", 0.1302, 0.2905, 0.7738], ["O", 0.9053, 0.3879, 0.9236], ["Al", 0.6097, 0.3689, 0.8819], ["O", 0.0425, 0.5079, 0.9661], ["Al", 0.887, 0.2458, 0.9013], ["Sn", 0.3078, 0.9613, 0.6502], ["O", 0.7822, 0.5952, 0.7611], ["O", 0.1546, 0.3359, 0.9643], ["O", 0.2693, 0.8415, 0.6876], ["O", 0.9832, 0.0287, 0.6201], ["Al", 0.8623, 0.4996, 0.7483], ["O", 0.2563, 0.907, 0.7488], ["Al", 0.0156, 0.9053, 0.6827], ["O", 0.8049, 0.2624, 0.8219], ["O", 0.4745, 0.2203, 0.9003], ["Al", 0.0936, 0.7368, 0.7032], ["Al", 0.2845, 0.1849, 0.6888], ["O", 0.6317, 0.4734, 0.9124], ["N", 0.8467, 0.7173, 0.6255], ["Al", 0.1514, 0.9778, 0.7416], ["O", 0.1508, 0.3442, 0.6233], ["O", 0.36, 0.7533, 0.8476], ["N", 0.4653, 0.4926, 0.7925], ["Al", 0.4701, 0.9242, 0.8336], ["N", 0.0008, 0.9724, 0.9548], ["Sn", 0.0886, 0.1116, 0.7966], ["N", 0.349, 0.6663, 0.7894], ["Al", 0.0966, 0.3066, 0.8473], ["O", 0.6836, 0.3318, 0.6238], ["Sn", 0.9256, 0.3618, 0.7041], ["O", 0.2176, 0.5842, 0.9209], ["Sn", 0.8255, 0.8, 0.7658], ["O", 0.4966, 0.4919, 0.9601], ["O", 0.3703, 0.5732, 0.6832], ["O", 0.5226, 0.8827, 0.6766], ["N", 0.1774, 0.8192, 0.9594], ["Al", 0.8473, 0.3492, 0.6433], ["O", 0.9872, 0.3436, 0.6656], ["Al", 0.5156, 0.8334, 0.6424], ["O", 0.7936, 0.4408, 0.8765], ["N", 0.8301, 0.1208, 0.779], ["Sn", 0.8083, 0.5, 0.9324], ["O", 0.9555, 0.5593, 0.8336], ["Sn", 0.8315, 0.9971, 0.9339], ["Al", 0.0092, 0.8074, 0.9449], ["O", 0.8287, 0.7495, 0.86], ["O", 0.5315, 0.6129, 0.8447], ["O", 0.6815, 0.8763, 0.9599], ["Sn", 0.1649, 0.1802, 0.9356], ["Sn", 0.5378, 0.7169, 0.8091], ["O", 0.4551, 0.9482, 0.6264], ["Al", 0.3, 0.5519, 0.7164], ["O", 0.036, 0.851, 0.717], ["O", 0.1549, 0.8184, 0.6246], ["N", 0.9826, 0.1055, 0.8333], ["N", 0.0173, 0.961, 0.7671], ["Al", 0.4249, 0.859, 0.7055], ["O", 0.555, 0.3499, 0.8479], ["Al", 0.6721, 0.1698, 0.9471], ["Sn", 0.4337, 0.4054, 0.8317], ["Sn", 0.3091, 0.473, 0.6484], ["O", 0.1521, 0.0759, 0.8984], ["N", 0.3353, 0.9144, 0.9094], ["O", 0.5254, 0.966, 0.7358], ["Sn", 0.9833, 0.9731, 0.8682], ["O", 0.6447, 0.7299, 0.7468], ["Sn", 0.3082, 0.0415, 0.8835], ["Al", 0.19, 0.657, 0.9517], ["N", 0.9096, 0.9757, 0.6705], ["Al", 0.874, 0.3866, 0.8501], ["O", 0.7433, 0.8291, 0.8008], ["O", 0.3647, 0.6599, 0.6276], ["Al", 0.6329, 0.3284, 0.7026], ["N", 0.2128, 0.1483, 0.7239], ["O", 0.2197, 0.2794, 0.6692], ["O", 0.36, 0.1415, 0.6234], ["Al", 0.341, 0.983, 0.9452], ["O", 0.2558, 0.309, 0.8513], ["N", 0.6229, 0.9, 0.8419], ["Sn", 0.0802, 0.2178, 0.7327], ["O", 0.7204, 0.1151, 0.9165], ["N", 0.7432, 0.3162, 0.7323], ["O", 0.8487, 0.2022, 0.6258], ["Al", 0.8319, 0.8718, 0.6371], ["Al", 0.2908, 0.4749, 0.7798], ["O", 0.8312, 0.2109, 0.9669], ["O", 0.4656, 0.4516, 0.6271], ["Al", 0.9987, 0.3381, 0.9499], ["Sn", 0.3208, 0.7389, 0.8911], ["O", 0.0019, 0.7369, 0.6723], ["Sn", 0.5579, 0.5225, 0.751], ["O", 0.9649, 0.5194, 0.6265], ["N", 0.6517, 0.3283, 0.9556], ["N", 0.3324, 0.1549, 0.9543], ["Sn", 0.172, 0.6334, 0.8266], ["O", 0.1889, 0.0212, 0.6705], ["O", 0.213, 0.8118, 0.8065], ["N", 0.9629, 0.3091, 0.8682], ["O", 0.3467, 0.6667, 0.9651], ["N", 0.6677, 0.8536, 0.6253], ["Sn", 0.7213, 0.1201, 0.7444], ["Sn", 0.364, 0.8381, 0.7684], ["Sn", 0.9635, 0.6779, 0.8687], ["Sn", 0.393, 0.5587, 0.9333], ["N", 0.9925, 0.1987, 0.9245], ["O", 0.8638, 0.66, 0.9619], ["O", 0.3949, 0.0232, 0.8458], ["N", 0.4676, 0.2198, 0.6804], ["Sn", 0.7774, 0.0537, 0.8192], ["Al", 0.4837, 0.3336, 0.9358], ["O", 0.3616, 0.4908, 0.7437], ["Sn", 0.0045, 0.173, 0.6504], ["N", 0.1386, 0.437, 0.8177]]}, "structure_after_r2scan": {"lattice_angstrom": [[9.567, 5.524, 0.0], [-9.567, 5.524, 0.0], [0.0, 0.0, 47.86]], "sites_fractional": [["Ga", 0.9948, 0.5011, 0.5873], ["Ga", 0.1626, 0.8315, 0.585], ["Ga", 0.9982, 0.0028, 0.5831], ["Ga", 0.1614, 0.3327, 0.585], ["Ga", 0.3344, 0.665, 0.5881], ["Ga", 0.3315, 0.1613, 0.5852], ["Ga", 0.4976, 0.498, 0.5866], ["Ga", 0.6627, 0.8342, 0.5873], ["Ga", 0.493, 0.9936, 0.5872], ["Ga", 0.6707, 0.3339, 0.5846], ["Ga", 0.8273, 0.6735, 0.5879], ["Ga", 0.8299, 0.1621, 0.5878], ["N", 0.166, 0.6633, 0.5743], ["N", 0.3303, 0.9959, 0.5724], ["N", 0.1704, 0.1703, 0.5724], ["N", 0.3319, 0.4988, 0.5736], ["N", 0.4939, 0.8306, 0.5729], ["N", 0.4998, 0.3317, 0.5737], ["N", 0.6588, 0.664, 0.5728], ["N", 0.829, 0.0008, 0.5714], ["N", 0.6615, 0.161, 0.5739], ["N", 0.832, 0.5049, 0.5728], ["N", 0.0001, 0.8356, 0.5716], ["N", 0.9944, 0.3342, 0.5731], ["Ga", 0.1669, 0.6656, 0.5327], ["Ga", 0.3333, 0.999, 0.5317], ["Ga", 0.1673, 0.1672, 0.5316], ["Ga", 0.3338, 0.5006, 0.5323], ["Ga", 0.4995, 0.8329, 0.5324], ["Ga", 0.5003, 0.3338, 0.5321], ["Ga", 0.6662, 0.6668, 0.5324], ["Ga", 0.8318, 0.0002, 0.5317], ["Ga", 0.6662, 0.1649, 0.5325], ["Ga", 0.8339, 0.5018, 0.5322], ["Ga", 0.9996, 0.8331, 0.5316], ["Ga", 0.9984, 0.3334, 0.5323], ["N", 0.0, 0.5, 0.5186], ["N", 0.1667, 0.8333, 0.5186], ["N", 0.0, 0.0, 0.5186], ["N", 0.1667, 0.3333, 0.5186], ["N", 0.3333, 0.6667, 0.5186], ["N", 0.3333, 0.1667, 0.5186], ["N", 0.5, 0.5, 0.5186], ["N", 0.6667, 0.8333, 0.5186], ["N", 0.5, 0.0, 0.5186], ["N", 0.6667, 0.3333, 0.5186], ["N", 0.8333, 0.6667, 0.5186], ["N", 0.8333, 0.1667, 0.5186], ["Ga", 0.0, 0.5, 0.4777], ["Ga", 0.1667, 0.8333, 0.4777], ["Ga", 0.0, 0.0, 0.4777], ["Ga", 0.1667, 0.3333, 0.4777], ["Ga", 0.3333, 0.6667, 0.4777], ["Ga", 0.3333, 0.1667, 0.4777], ["Ga", 0.5, 0.5, 0.4777], ["Ga", 0.6667, 0.8333, 0.4777], ["Ga", 0.5, 0.0, 0.4777], ["Ga", 0.6667, 0.3333, 0.4777], ["Ga", 0.8333, 0.6667, 0.4777], ["Ga", 0.8333, 0.1667, 0.4777], ["N", 0.1667, 0.6667, 0.4643], ["N", 0.3333, 1.0, 0.4643], ["N", 0.1667, 0.1667, 0.4643], ["N", 0.3333, 0.5, 0.4643], ["N", 0.5, 0.8333, 0.4643], ["N", 0.5, 0.3333, 0.4643], ["N", 0.6667, 0.6667, 0.4643], ["N", 0.8333, 1.0, 0.4643], ["N", 0.6667, 0.1667, 0.4643], ["N", 0.8333, 0.5, 0.4643], ["N", 0.0, 0.8333, 0.4643], ["N", 1.0, 0.3333, 0.4643], ["Ga", 0.1667, 0.6667, 0.4234], ["Ga", 0.3333, 1.0, 0.4234], ["Ga", 0.1667, 0.1667, 0.4234], ["Ga", 0.3333, 0.5, 0.4234], ["Ga", 0.5, 0.8333, 0.4234], ["Ga", 0.5, 0.3333, 0.4234], ["Ga", 0.6667, 0.6667, 0.4234], ["Ga", 0.8333, 1.0, 0.4234], ["Ga", 0.6667, 0.1667, 0.4234], ["Ga", 0.8333, 0.5, 0.4234], ["Ga", 0.0, 0.8333, 0.4234], ["Ga", 1.0, 0.3333, 0.4234], ["N", 0.0, 0.5, 0.4101], ["N", 0.1667, 0.8333, 0.4101], ["N", 0.0, 0.0, 0.4101], ["N", 0.1667, 0.3333, 0.4101], ["N", 0.3333, 0.6667, 0.4101], ["N", 0.3333, 0.1667, 0.4101], ["N", 0.5, 0.5, 0.4101], ["N", 0.6667, 0.8333, 0.4101], ["N", 0.5, 0.0, 0.4101], ["N", 0.6667, 0.3333, 0.4101], ["N", 0.8333, 0.6667, 0.4101], ["N", 0.8333, 0.1667, 0.4101], ["Ga", 0.0, 0.5, 0.3692], ["Ga", 0.1667, 0.8333, 0.3692], ["Ga", 0.0, 0.0, 0.3692], ["Ga", 0.1667, 0.3333, 0.3692], ["Ga", 0.3333, 0.6667, 0.3692], ["Ga", 0.3333, 0.1667, 0.3692], ["Ga", 0.5, 0.5, 0.3692], ["Ga", 0.6667, 0.8333, 0.3692], ["Ga", 0.5, 0.0, 0.3692], ["Ga", 0.6667, 0.3333, 0.3692], ["Ga", 0.8333, 0.6667, 0.3692], ["Ga", 0.8333, 0.1667, 0.3692], ["N", 0.1667, 0.6667, 0.3558], ["N", 0.3333, 1.0, 0.3558], ["N", 0.1667, 0.1667, 0.3558], ["N", 0.3333, 0.5, 0.3558], ["N", 0.5, 0.8333, 0.3558], ["N", 0.5, 0.3333, 0.3558], ["N", 0.6667, 0.6667, 0.3558], ["N", 0.8333, 1.0, 0.3558], ["N", 0.6667, 0.1667, 0.3558], ["N", 0.8333, 0.5, 0.3558], ["N", 0.0, 0.8333, 0.3558], ["N", 1.0, 0.3333, 0.3558], ["H", 0.3333, 1.0, 0.3345], ["H", 0.1667, 0.1667, 0.3345], ["H", 0.3333, 0.5, 0.3345], ["H", 0.5, 0.8333, 0.3345], ["H", 0.6667, 0.6667, 0.3345], ["H", 0.6667, 0.1667, 0.3345], ["H", 0.8333, 0.5, 0.3345], ["H", 0.0, 0.8333, 0.3345], ["H", 1.0, 0.3333, 0.3345], ["Ga", 0.0047, 0.5019, 0.0041], ["Ga", 0.1693, 0.8326, 1.0], ["Ga", 0.0019, 0.9971, 0.9961], ["Ga", 0.1696, 0.3347, 0.0022], ["Ga", 0.3424, 0.6681, 0.0035], ["Ga", 0.3344, 0.1669, 0.9956], ["Ga", 0.5022, 0.5009, 0.999], ["Ga", 0.6738, 0.842, 0.9974], ["Ga", 0.5023, 0.0024, 0.0007], ["Ga", 0.6654, 0.3343, 0.9969], ["Ga", 0.8351, 0.6647, 0.0005], ["Ga", 0.8342, 0.1703, 0.0039], ["N", 0.1736, 0.6704, 0.015], ["N", 0.3343, 0.0022, 0.0126], ["N", 0.168, 0.1635, 0.0118], ["N", 0.3383, 0.4996, 0.0146], ["N", 0.5081, 0.8391, 0.0135], ["N", 0.4997, 0.3327, 0.0119], ["N", 0.6694, 0.6708, 0.0117], ["N", 0.8405, 0.0034, 0.0128], ["N", 0.6649, 0.1699, 0.0141], ["N", 0.8323, 0.497, 0.0133], ["N", 0.0017, 0.8332, 0.0129], ["N", 0.0037, 0.3349, 0.0158], ["Ga", 0.1679, 0.6682, 0.0552], ["Ga", 0.3334, 0.0011, 0.0536], ["Ga", 0.1668, 0.1647, 0.0531], ["Ga", 0.3343, 0.4994, 0.0549], ["Ga", 0.5024, 0.8353, 0.0543], ["Ga", 0.4994, 0.3324, 0.053], ["Ga", 0.6666, 0.6675, 0.0533], ["Ga", 0.8349, 0.9994, 0.0537], ["Ga", 0.6656, 0.1678, 0.0545], ["Ga", 0.8316, 0.4987, 0.0542], ["Ga", 0.0004, 0.834, 0.0537], ["Ga", 0.0008, 0.3334, 0.0557], ["N", 0.0, 0.5, 0.0676], ["N", 0.1667, 0.8333, 0.0676], ["N", 0.0, 0.0, 0.0676], ["N", 0.1667, 0.3333, 0.0676], ["N", 0.3333, 0.6667, 0.0676], ["N", 0.3333, 0.1667, 0.0676], ["N", 0.5, 0.5, 0.0676], ["N", 0.6667, 0.8333, 0.0676], ["N", 0.5, 0.0, 0.0676], ["N", 0.6667, 0.3333, 0.0676], ["N", 0.8333, 0.6667, 0.0676], ["N", 0.8333, 0.1667, 0.0676], ["Ga", 0.0, 0.5, 0.1085], ["Ga", 0.1667, 0.8333, 0.1085], ["Ga", 0.0, 0.0, 0.1085], ["Ga", 0.1667, 0.3333, 0.1085], ["Ga", 0.3333, 0.6667, 0.1085], ["Ga", 0.3333, 0.1667, 0.1085], ["Ga", 0.5, 0.5, 0.1085], ["Ga", 0.6667, 0.8333, 0.1085], ["Ga", 0.5, 0.0, 0.1085], ["Ga", 0.6667, 0.3333, 0.1085], ["Ga", 0.8333, 0.6667, 0.1085], ["Ga", 0.8333, 0.1667, 0.1085], ["N", 0.1667, 0.6667, 0.1219], ["N", 0.3333, 1.0, 0.1219], ["N", 0.1667, 0.1667, 0.1219], ["N", 0.3333, 0.5, 0.1219], ["N", 0.5, 0.8333, 0.1219], ["N", 0.5, 0.3333, 0.1219], ["N", 0.6667, 0.6667, 0.1219], ["N", 0.8333, 1.0, 0.1219], ["N", 0.6667, 0.1667, 0.1219], ["N", 0.8333, 0.5, 0.1219], ["N", 0.0, 0.8333, 0.1219], ["N", 1.0, 0.3333, 0.1219], ["Ga", 0.1667, 0.6667, 0.1628], ["Ga", 0.3333, 1.0, 0.1628], ["Ga", 0.1667, 0.1667, 0.1628], ["Ga", 0.3333, 0.5, 0.1628], ["Ga", 0.5, 0.8333, 0.1628], ["Ga", 0.5, 0.3333, 0.1628], ["Ga", 0.6667, 0.6667, 0.1628], ["Ga", 0.8333, 1.0, 0.1628], ["Ga", 0.6667, 0.1667, 0.1628], ["Ga", 0.8333, 0.5, 0.1628], ["Ga", 0.0, 0.8333, 0.1628], ["Ga", 1.0, 0.3333, 0.1628], ["N", 0.0, 0.5, 0.1762], ["N", 0.1667, 0.8333, 0.1762], ["N", 0.0, 0.0, 0.1762], ["N", 0.1667, 0.3333, 0.1762], ["N", 0.3333, 0.6667, 0.1762], ["N", 0.3333, 0.1667, 0.1762], ["N", 0.5, 0.5, 0.1762], ["N", 0.6667, 0.8333, 0.1762], ["N", 0.5, 0.0, 0.1762], ["N", 0.6667, 0.3333, 0.1762], ["N", 0.8333, 0.6667, 0.1762], ["N", 0.8333, 0.1667, 0.1762], ["Ga", 0.0, 0.5, 0.2171], ["Ga", 0.1667, 0.8333, 0.2171], ["Ga", 0.0, 0.0, 0.2171], ["Ga", 0.1667, 0.3333, 0.2171], ["Ga", 0.3333, 0.6667, 0.2171], ["Ga", 0.3333, 0.1667, 0.2171], ["Ga", 0.5, 0.5, 0.2171], ["Ga", 0.6667, 0.8333, 0.2171], ["Ga", 0.5, 0.0, 0.2171], ["Ga", 0.6667, 0.3333, 0.2171], ["Ga", 0.8333, 0.6667, 0.2171], ["Ga", 0.8333, 0.1667, 0.2171], ["N", 0.1667, 0.6667, 0.2304], ["N", 0.3333, 1.0, 0.2304], ["N", 0.1667, 0.1667, 0.2304], ["N", 0.3333, 0.5, 0.2304], ["N", 0.5, 0.8333, 0.2304], ["N", 0.5, 0.3333, 0.2304], ["N", 0.6667, 0.6667, 0.2304], ["N", 0.8333, 1.0, 0.2304], ["N", 0.6667, 0.1667, 0.2304], ["N", 0.8333, 0.5, 0.2304], ["N", 0.0, 0.8333, 0.2304], ["N", 1.0, 0.3333, 0.2304], ["H", 0.3333, 1.0, 0.2517], ["H", 0.1667, 0.1667, 0.2517], ["H", 0.3333, 0.5, 0.2517], ["H", 0.5, 0.8333, 0.2517], ["H", 0.6667, 0.6667, 0.2517], ["H", 0.6667, 0.1667, 0.2517], ["H", 0.8333, 0.5, 0.2517], ["H", 0.0, 0.8333, 0.2517], ["H", 1.0, 0.3333, 0.2517], ["O", 0.7718, 0.3655, 0.6768], ["Al", 0.2318, 0.9597, 0.8253], ["Sn", 0.5141, 0.3085, 0.643], ["O", 0.5067, 0.9615, 0.7977], ["N", 0.4821, 0.7036, 0.9016], ["O", 0.5863, 0.4456, 0.718], ["O", 0.1275, 0.4162, 0.7181], ["O", 0.9532, 0.6943, 0.9132], ["O", 0.3266, 0.7158, 0.728], ["O", 0.5067, 0.0318, 0.9616], ["O", 0.2524, 0.1078, 0.8083], ["N", 0.818, 0.9357, 0.8937], ["O", 0.1305, 0.6523, 0.8714], ["O", 0.9758, 0.4916, 0.7719], ["O", 0.9821, 0.5691, 0.7178], ["N", 0.8878, 0.167, 0.7188], ["Sn", 0.9674, 0.3344, 0.7908], ["N", 0.1143, 0.9031, 0.8569], ["O", 0.3384, 0.3646, 0.9201], ["Al", 0.9799, 0.6844, 0.6375], ["Sn", 0.6483, 0.7744, 0.8744], ["N", 0.1315, 0.2925, 0.7741], ["O", 0.9052, 0.3905, 0.9235], ["Al", 0.6078, 0.371, 0.8822], ["O", 0.0409, 0.508, 0.9662], ["Al", 0.8848, 0.2483, 0.901], ["Sn", 0.3054, 0.9565, 0.65], ["O", 0.7832, 0.5951, 0.7619], ["O", 0.1525, 0.3361, 0.9641], ["O", 0.2692, 0.8394, 0.6877], ["O", 0.9828, 0.0283, 0.62], ["Al", 0.8628, 0.5005, 0.7483], ["O", 0.2577, 0.909, 0.7491], ["Al", 0.0162, 0.9064, 0.6826], ["O", 0.8013, 0.2669, 0.8215], ["O", 0.473, 0.2222, 0.9003], ["Al", 0.0928, 0.737, 0.7031], ["Al", 0.2858, 0.1859, 0.689], ["O", 0.6305, 0.4753, 0.9127], ["N", 0.8453, 0.716, 0.6255], ["Al", 0.1517, 0.9786, 0.7417], ["O", 0.1509, 0.3424, 0.6235], ["O", 0.3592, 0.7545, 0.848], ["N", 0.465, 0.4931, 0.793], ["Al", 0.4673, 0.9244, 0.8335], ["N", 0.0003, 0.9733, 0.9547], ["Sn", 0.085, 0.1123, 0.7967], ["N", 0.3511, 0.6686, 0.7894], ["Al", 0.0943, 0.3087, 0.8475], ["O", 0.6829, 0.3314, 0.6241], ["Sn", 0.9258, 0.3617, 0.7044], ["O", 0.2164, 0.5848, 0.9208], ["Sn", 0.8265, 0.7985, 0.7667], ["O", 0.4951, 0.4922, 0.9602], ["O", 0.3705, 0.5742, 0.6832], ["O", 0.5229, 0.8847, 0.6764], ["N", 0.177, 0.8198, 0.9594], ["Al", 0.8474, 0.349, 0.6436], ["O", 0.9869, 0.3424, 0.6659], ["Al", 0.5159, 0.8321, 0.6424], ["O", 0.791, 0.4427, 0.8765], ["N", 0.8309, 0.1216, 0.7799], ["Sn", 0.8072, 0.5008, 0.9326], ["O", 0.9538, 0.5626, 0.8337], ["Sn", 0.8319, 0.9993, 0.9341], ["Al", 0.0083, 0.8081, 0.945], ["O", 0.8252, 0.7495, 0.8607], ["O", 0.5297, 0.6165, 0.8451], ["O", 0.681, 0.8755, 0.9597], ["Sn", 0.164, 0.1825, 0.9357], ["Sn", 0.5402, 0.7203, 0.809], ["O", 0.453, 0.9451, 0.6263], ["Al", 0.3022, 0.5536, 0.7165], ["O", 0.0379, 0.8527, 0.717], ["O", 0.1532, 0.8168, 0.6244], ["N", 0.9825, 0.1087, 0.8336], ["N", 0.0167, 0.9616, 0.7671], ["Al", 0.4264, 0.8601, 0.7055], ["O", 0.5524, 0.3518, 0.8482], ["Al", 0.6706, 0.1706, 0.947], ["Sn", 0.4329, 0.4103, 0.8325], ["Sn", 0.3089, 0.4714, 0.6486], ["O", 0.1518, 0.0797, 0.8981], ["N", 0.3323, 0.9162, 0.9093], ["O", 0.5286, 0.9673, 0.7359], ["Sn", 0.982, 0.9762, 0.8683], ["O", 0.6461, 0.7306, 0.7478], ["Sn", 0.3071, 0.0442, 0.8834], ["Al", 0.1885, 0.6566, 0.9518], ["N", 0.9075, 0.974, 0.6709], ["Al", 0.8705, 0.3894, 0.8499], ["O", 0.7459, 0.8263, 0.8017], ["O", 0.3645, 0.6582, 0.6276], ["Al", 0.6347, 0.3321, 0.7029], ["N", 0.2143, 0.1494, 0.7242], ["O", 0.2208, 0.28, 0.6696], ["O", 0.3612, 0.1394, 0.6236], ["Al", 0.3401, 0.9848, 0.9453], ["O", 0.2556, 0.3159, 0.8521], ["N", 0.6218, 0.9021, 0.842], ["Sn", 0.0843, 0.222, 0.7327], ["O", 0.7177, 0.1192, 0.9161], ["N", 0.7439, 0.3169, 0.7326], ["O", 0.8481, 0.2024, 0.6258], ["Al", 0.8319, 0.8709, 0.6373], ["Al", 0.2916, 0.4767, 0.7801], ["O", 0.8299, 0.2089, 0.9666], ["O", 0.465, 0.4499, 0.6273], ["Al", 0.9969, 0.3389, 0.9498], ["Sn", 0.3191, 0.7409, 0.8914], ["O", 0.0036, 0.7381, 0.6722], ["Sn", 0.5585, 0.523, 0.7518], ["O", 0.9643, 0.5186, 0.6266], ["N", 0.6514, 0.3295, 0.9557], ["N", 0.3315, 0.1564, 0.9542], ["Sn", 0.17, 0.6351, 0.8273], ["O", 0.1915, 0.0221, 0.6706], ["O", 0.2119, 0.8126, 0.8069], ["N", 0.9591, 0.311, 0.8678], ["O", 0.3454, 0.6661, 0.965], ["N", 0.6684, 0.8536, 0.6254], ["Sn", 0.7236, 0.122, 0.7448], ["Sn", 0.3655, 0.8389, 0.7683], ["Sn", 0.9615, 0.6805, 0.8689], ["Sn", 0.3925, 0.5601, 0.9335], ["N", 0.991, 0.2006, 0.9241], ["O", 0.8639, 0.6599, 0.962], ["O", 0.3925, 0.0235, 0.8459], ["N", 0.4702, 0.2244, 0.6812], ["Sn", 0.7775, 0.0628, 0.8206], ["Al", 0.4831, 0.335, 0.9362], ["O", 0.3634, 0.4925, 0.744], ["Sn", 0.002, 0.1703, 0.6507], ["N", 0.1391, 0.4403, 0.8177]]}, "definitions": "The barrier for holes is the channel's valence edge less the insulator's, and that for electrons is the insulator's conduction edge less the channel's. By our own rule, the glass's valence edge passes over one filled level for every 20 anions, which in oxides usually puts it 0.2 to 0.7 eV under the highest, and with nitrogen can put it further. Its conduction edge passes over up to as many empty levels that are spread over fewer than ten atoms.", "notes_on_the_results": {"known_limit": "Against 12 measured cases on GaN and SiC, ten of this method's conduction edges were within about 0.8 eV, as often high as low. MgO's was about 3 eV too low, and that of an oxide of Al and Ti 1.5 eV too high. So a change in the barrier for electrons between insulators was no better than predicting none. "}, "run_times": ["r²SCAN and HSE06 on the channel's crystal (4 atoms): 11 s on 16 vCPUs (Intel Xeon).", "melt, quench and vibrations of the glass with PET-MAD, 6 runs (121 atoms): 2,800 to 3,407 s each on 4 vCPUs (AMD EPYC).", "r²SCAN relaxation of the glass in the DFT code, 6 runs (121 atoms): 227 to 427 s each on 16 vCPUs (AMD EPYC).", "levels of the glass in the DFT code, once with HSE06 and twice with dielectric-dependent PBE0, 6 runs (121 atoms): 263 to 874 s each on 16 vCPUs (AMD EPYC, Intel Xeon).", "melt and quench of the insulator on the channel with PET-MAD, 10 runs (302 atoms): 871 to 1,861 s each on 16 vCPUs (AMD EPYC, Intel Xeon).", "r²SCAN relaxation of the stack in the DFT code, 10 runs (392 atoms): 388 to 1,066 s each on 16 vCPUs (AMD EPYC, Intel Xeon)."]}